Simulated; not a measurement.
{"subject": "A step of wet etching: the W–O bond of WO₂(OH)–OWO₂OH, attacked in water by OH⁻, with 3 further water molecules", "context": "The cluster is a free molecule that stands for one site of WO₃, as on the metal in an oxidising bath, with no lattice to hold it. A metal starts with at most four neighbours here, fewer than it has in many solids, and so may react far more easily than its film. Its levels include its uptake of water, which is taken to be fast, so they aren't like for like with a nonmetal's. It can take up only the case's own few waters, which it shares with any second metal, so it may still have too few. The etchant is met in TMAH, KOH and ammonia baths. Clusters and etchants are crossed systematically, so this needn't be a workable etch, and one step's rate isn't a film's etch rate.", "cluster_smiles": "[O]=[W](=[O])([OH])[O:2][W:1](=[O])(=[O])[OH]", "etchant_smiles": "[OH-:3]", "numbered_atoms": "1 is the centre, 2 leaves it, and 3 or an atom like it attacks. Protons on N, O, S and halogens are free to move, so the names are of the starting forms.", "total_charge": -1, "method": {"search": "A learned potential (OrbMol-v2), with a correction for the solvent that we fitted to DFT, searched at random for the complexes, intermediates and saddles, with protons passing directly or by way of the other molecules. It kept only paths on which the named etchant breaks the named bond, though a water may bind the centre too, and which leave the cluster's other bonds whole. So an attack by another of the molecules, on another bond or on a capping group may be faster. It also left out structures with a further bridge to a metal, which can be much lower. Most of that search ran on a quicker network that we taught to copy the potential, which then refined the lowest. A second search tried more of the waters on each metal, and other ways of sharing them and their protons, at the minima and saddles of the likelier paths, and a third did so again at those that then seemed to decide the barrier. DFT converged those that seemed clearly lower, and ωB97M-V chose among them. B3LYP-D4 binds each of a metal's ligands about 10 kJ/mol more weakly than ωB97M-V. That, and its liking for H₃O⁺, were then allowed for in choosing those forms, the paths and the side wells. All structures are closed shells, so no path by way of radicals, or of the solid's own electrons and holes, was searched.", "structures_and_vibrations": "B3LYP-D4 in PySCF, in a C-PCM continuum of water with SMD's radii (but at least 2 Å for metals), then converged the lowest candidates, followed each saddle downhill to both its ends by relaxations in short steps, and gave the vibrations, by differences of its forces. Its basis is def2-SVP on H to F, and def2-TZVP on heavier atoms without the main groups' f functions, with diffuse functions on N, chalcogens and halogens. Every structure, vibration and energy here is from DFT or beyond. ", "energies": "Final energies are single points by PySCF, in the def2-TZVPD basis with density fitting, in SMD's continuum of water at 25 °C, with SMD18's radii for Br and I and at least 2 Å for each metal. Elements past Kr have def2's scalar-relativistic core potentials, and there is no other relativity, no spin–orbit coupling and no counterpoise correction. The second continuum is C-PCM, with 1.2 times the van der Waals radii (1.32 Å for H, and at least 2.4 Å for metals) and no surface tensions. The values in a vacuum are on the same structures. There most ions with two or more negative charges don't bind their last electrons, which only the basis holds in. CCSD(T) is a composite estimate of its basis limit in a vacuum, with ωB97M-V's solvation energy added: Hartree–Fock in quadruple zeta, MP2's correlation extrapolated from triple and quadruple zeta (both by PySCF), and Psi4's DLPNO-CCSD(T) less its local MP2 in triple zeta, with its normal cut-offs, but for a tight one on pairs and looser ones on triples. The bases are jun-cc-pV(n+d)Z for H, B to F and Al to Cl, cc-pwCVnZ for the d block, and aug-cc-pwCVnZ less its highest diffuse shell for the heavier p block, with core potentials from Cu on. The d block's outer cores and the heavier p block's d shells are correlated, and other cores are frozen. On 14 small reactions of ours, the local approximation was 0.014 eV (0.6% of their mean size) from canonical CCSD(T) on average, and at most 0.04 eV (3%), and bound every complex a little too weakly.", "charges_and_bond_orders": "Charges, Wiberg's bond orders (both in intrinsic atomic orbitals) and frontier levels are ωB97M-V's in SMD. Atoms are numbered by their lines in that point's own structure, and angles are in degrees.", "free_energies": "A free energy adds to each method's energy the zero-point and thermal terms of a rigid rotor and harmonic oscillator, with Grimme's free-rotor entropy for soft modes, at 1 mol/L. Each state is the lowest arrangement that was found for it, with no symmetry number or entropy of conformers, so values are for one bond. Changes of conformer and of hydrogen bonds, the moves of protons away from an intermediate's centre or within the reactants' and products' complexes, and a metal's uptake of water are all taken to be fast.", "barriers_and_rates": "The barrier is the largest rise in free energy along the path, from the separate reactants, their complex, or any intermediate that is reached before that rise's top. B3LYP-D4, with estimated thermal terms, judges which minima off the path are so reached. But where such a minimum seemed deep enough to raise the barrier, and its way in lay within about 30 kJ/mol of that top, ωB97M-V at 25 °C settles it for all methods. Every method's barrier is along the path that is lowest by ωB97M-V, which needn't be its own lowest. Rates are Eyring's, with no tunnelling or recrossing. The continuum is that of pure water at 25 °C at every temperature, which is a rough stand-in for a hot or concentrated bath, and its own entropy is counted in the energy. Bringing molecules together costs a gas's entropy here, so a barrier from the separate reactants probably grows too fast with temperature, by roughly 15 kJ/mol in 100 K, and these rates give no reliable activation energy."}, "known_errors": "These calculations missed their check against measurements, in every method. On 31 measured rates of molecules in water, ωB97M-V's barriers are 13 kJ/mol (17%) off on average, which is over a hundredfold in rate. It orders 49 of 53 clearly different pairs of molecules' rates rightly, but its differences are about as far off as the measured ones are large. Against 19 etch rates of Si, Ge and their compounds, each taken as one site's barrier, it's 27 kJ/mol (30%) off, and orders only 16 of 21 clear pairs rightly, so it doesn't predict selectivities. Its 22 activation energies are 30 kJ/mol (51%) too low on average. No molecule tested an oxidation, fluoride's attack on Si, or any bond of Si or Ge but Si–O, and nothing tested HfO₂, ZrO₂, a low-k film or any III–V compound but AlN. For metals, ωB97M-V's barriers are 15 kJ/mol (29%) too low on average for eight exchanges on dissolved Al and Ga. Against nine etch rates of metals' oxides they are 44 (54%) too low, and order only 8 of 14 clear pairs rightly. Water's own path also runs in such a bath, so a barrier above water's doesn't mean that this etchant slows the step. In our own tests, three new searches in place of the one, with an earlier and less thorough way of following them up, moved 102 barriers by 4 kJ/mol (6%) on average, 13 of them by over 10, and by at most 26. Converging and vibrating the structures again in a triple-zeta basis on every atom moved 21 smaller cases' barriers by 1.2 kJ/mol (1.4%) on average, and by at most 4. The forces leave out the grid's response. Adding it, on a finer grid, moved 34 structures' free energies by 0.3 kJ/mol on average (0.4% of a typical barrier), and by at most 3.", "separate_reactants": {"about": "The zero of every level is the cluster alone at 1 mol/L, and the etchant together with its waters at 1 mol/L, each in the continuum. Its metal has taken up no more water there, so the other levels include any that it then binds.", "cluster": {"centre": "W6", "centre's_charge": 2.16, "centre's_neighbours": [{"atoms": "W6–O5", "group": "O(W), which leaves", "length_ang": 1.892, "bond_order": 0.8, "charge": -0.81, "hydrogen_bonds_accepted": 0}, {"atoms": "W6–O7", "group": "OH", "length_ang": 1.877, "bond_order": 0.91, "charge": -0.78, "hydrogen_bonds_accepted": 0, "angle_from_the_leaving_atom": 113}, {"atoms": "W6–O8", "group": "O", "length_ang": 1.726, "bond_order": 1.68, "charge": -0.71, "hydrogen_bonds_accepted": 0, "angle_from_the_leaving_atom": 110}, {"atoms": "W6–O9", "group": "O", "length_ang": 1.725, "bond_order": 1.69, "charge": -0.71, "hydrogen_bonds_accepted": 0, "angle_from_the_leaving_atom": 109}], "highest_filled_eV": -11.31, "lowest_empty_eV": 0.129, "imaginary_modes_counted_as_real_per_cm": ["20i"]}, "etchant_with_its_waters": {"molecules": "OH⁻ + 3 H₂O", "highest_filled_eV": -9.85}}, "mechanism": "hydrolysis, in which the metal's uptake of water isn't counted as a step of its own", "lowest_path_found": [{"point": "the reactants' complex", "molecules": "W₂H₅O₉⁻ + 2 H₂O", "free_energy_at_25_C_kJ_per_mol": {"ωB97M-V": -118.5, "PBE0-D3(BJ)": -112.0, "r²SCAN-D4": -122.8, "LC-ωPBE-D3(BJ)": -115.1, "CCSD(T)": -117.5, "ωB97M-V in C-PCM": -162.1}, "energy_without_thermal_terms_by_ωB97M-V_kJ_per_mol": -214.0, "centre": "W6", "centre's_charge": 2.05, "centre's_neighbours": [{"atoms": "W6–O5", "group": "O(W), which leaves", "length_ang": 1.953, "bond_order": 0.67, "charge": -0.85, "hydrogen_bonds_accepted": 0}, {"atoms": "W6–O7", "group": "O", "length_ang": 1.739, "bond_order": 1.66, "charge": -0.72, "hydrogen_bonds_accepted": 0, "angle_from_the_leaving_atom": 99}, {"atoms": "W6–O8", "group": "O", "length_ang": 1.738, "bond_order": 1.64, "charge": -0.73, "hydrogen_bonds_accepted": 0, "angle_from_the_leaving_atom": 98}, {"atoms": "W6–O9", "group": "OH", "length_ang": 1.944, "bond_order": 0.76, "charge": -0.85, "hydrogen_bonds_accepted": 0, "angle_from_the_leaving_atom": 152}, {"atoms": "W6–O10", "group": "OH₂", "length_ang": 2.346, "bond_order": 0.21, "charge": -0.75, "hydrogen_bonds_accepted": 0, "angle_from_the_leaving_atom": 77}, {"atoms": "W6–O12", "group": "OH₂", "length_ang": 2.298, "bond_order": 0.24, "charge": -0.77, "hydrogen_bonds_accepted": 0, "angle_from_the_leaving_atom": 82}]}, {"point": "saddle 1", "what": "Between the two ends of its descents, W6–O5 breaks.", "unstable_mode_per_cm": "30i", "that_mode_mostly_changes": ["O5–W6"], "free_energy_at_25_C_kJ_per_mol": {"ωB97M-V": -82.9, "PBE0-D3(BJ)": -70.9, "r²SCAN-D4": -87.9, "LC-ωPBE-D3(BJ)": -78.0, "CCSD(T)": -70.5, "ωB97M-V in C-PCM": -132.0}, "energy_without_thermal_terms_by_ωB97M-V_kJ_per_mol": -171.7, "centre": "W6", "centre's_charge": 2.06, "centre's_neighbours": [{"atoms": "W6–O5", "group": "O(W), which leaves", "length_ang": 2.741, "bond_order": 0.09, "charge": -0.74, "hydrogen_bonds_accepted": 0}, {"atoms": "W6–O7", "group": "O", "length_ang": 1.78, "bond_order": 1.35, "charge": -0.85, "hydrogen_bonds_accepted": 1, "angle_from_the_leaving_atom": 79}, {"atoms": "W6–O8", "group": "O", "length_ang": 1.771, "bond_order": 1.4, "charge": -0.84, "hydrogen_bonds_accepted": 1, "angle_from_the_leaving_atom": 78}, {"atoms": "W6–O9", "group": "O", "length_ang": 1.75, "bond_order": 1.56, "charge": -0.8, "hydrogen_bonds_accepted": 0, "angle_from_the_leaving_atom": 170}, {"atoms": "W6–O10", "group": "OH", "length_ang": 1.926, "bond_order": 0.77, "charge": -0.85, "hydrogen_bonds_accepted": 0, "angle_from_the_leaving_atom": 69}]}, {"point": "the products' complex", "molecules": "WH₆O₆ + WHO₄⁻ + H₂O", "free_energy_at_25_C_kJ_per_mol": {"ωB97M-V": -95.8, "PBE0-D3(BJ)": -86.9, "r²SCAN-D4": -100.8, "LC-ωPBE-D3(BJ)": -91.9, "CCSD(T)": -89.1, "ωB97M-V in C-PCM": -130.2}, "energy_without_thermal_terms_by_ωB97M-V_kJ_per_mol": -185.5, "centre": "W6", "centre's_charge": 2.11, "centre's_neighbours": [{"atoms": "W6–O5", "group": "OH(W), which leaves", "length_ang": 5.844, "bond_order": 0, "charge": -0.86, "hydrogen_bonds_accepted": 0}, {"atoms": "W6–O7", "group": "O", "length_ang": 1.749, "bond_order": 1.56, "charge": -0.8, "hydrogen_bonds_accepted": 0}, {"atoms": "W6–O8", "group": "O", "length_ang": 1.774, "bond_order": 1.37, "charge": -0.82, "hydrogen_bonds_accepted": 2}, {"atoms": "W6–O9", "group": "O", "length_ang": 1.776, "bond_order": 1.36, "charge": -0.83, "hydrogen_bonds_accepted": 2}, {"atoms": "W6–O10", "group": "OH", "length_ang": 1.905, "bond_order": 0.82, "charge": -0.82, "hydrogen_bonds_accepted": 0}]}], "barrier": {"at_25_C_kJ_per_mol": {"ωB97M-V": 35.6, "PBE0-D3(BJ)": 41.1, "r²SCAN-D4": 34.9, "LC-ωPBE-D3(BJ)": 37.1, "CCSD(T)": 46.9, "ωB97M-V in C-PCM": 31.9}, "range_over_the_methods_kJ_per_mol": 15.0, "that_range_as_percent_of_ωB97M-V's_barrier": 42, "by_ωB97M-V_it_runs": "from the reactants' complex to saddle 1", "its_parts_by_ωB97M-V_kJ_per_mol": {"energy_in_a_vacuum": 56.8, "the_continuum": -14.5, "zero_point_energy": -6.3, "thermal_enthalpy": -0.8, "minus_T_times_entropy": 0.5}, "the_same_rise_by_the_structures'_B3LYP-D4_kJ_per_mol": 49.3}, "rates": [{"celsius": 25, "barrier_by_ωB97M-V_kJ_per_mol": 35.6, "log10_of_the_rate_per_second_with_1_mol_per_L_of_etchant": {"ωB97M-V": 6.6, "PBE0-D3(BJ)": 5.6, "r²SCAN-D4": 6.7, "LC-ωPBE-D3(BJ)": 6.3, "CCSD(T)": 4.6, "ωB97M-V in C-PCM": 7.2}}, {"celsius": 80, "barrier_by_ωB97M-V_kJ_per_mol": 35.6, "log10_of_the_rate_per_second_with_1_mol_per_L_of_etchant": {"ωB97M-V": 7.6, "PBE0-D3(BJ)": 6.8, "r²SCAN-D4": 7.7, "LC-ωPBE-D3(BJ)": 7.4, "CCSD(T)": 5.9, "ωB97M-V in C-PCM": 8.2}}], "net_reaction": {"about": "That bond's reaction with the neutral reagent, between separate molecules in the continuum with no explicit water, each at 1 mol/L but for water, which is pure. Against eight measured equilibria, ωB97M-V's net reactions are 28 kJ/mol (109%) too favourable for the four in which HF replaces a borate's OH, and 6 (47%) off on average for the rest.", "smiles": "O + [O]=[W](=[O])([OH])[O][W](=[O])(=[O])[OH] >> [O]=[W](=[O])([OH])[OH] + [O]=[W](=[O])([OH])[OH]", "free_energy_at_25_C_kJ_per_mol": {"ωB97M-V": 1.2, "PBE0-D3(BJ)": 3.6, "r²SCAN-D4": 1.2, "LC-ωPBE-D3(BJ)": 4.3, "CCSD(T)": 12.2, "ωB97M-V in C-PCM": -3.8}, "energy_without_thermal_terms_by_ωB97M-V_kJ_per_mol": 19.2}, "starts_in_the_search": 11063, "doubts": ["Some of these results are doubtful; see the notes after them."], "series": ["MO₂(OH)–OMO₂OH, in which what changes is the element M", "WO₂(OH)–OWO₂OH with each etchant"], "structures_ang": {"the separate cluster": ["O -0.228 2.588 -0.839", "W -0.956 1.049 -1.123", "O -0.570 0.574 -2.736", "O -2.811 1.260 -0.918", "O -0.239 -0.227 0.076", "W 1.154 -0.671 1.278", "O 2.332 -1.953 0.576", "O 2.083 0.738 1.639", "O 0.449 -1.233 2.748", "H -3.438 0.774 -1.482", "H 2.223 -2.899 0.780"], "the reactants' complex": ["O -2.087 -2.299 -0.731", "W -2.383 -0.775 0.126", "O -3.855 -0.934 1.079", "O -2.600 0.526 -1.062", "O -0.938 -0.375 1.249", "W 0.956 -0.328 1.723", "O 0.803 -0.075 3.436", "O 1.294 -2.026 1.561", "O 2.744 0.422 1.588", "O 0.422 1.931 1.384", "O -0.342 2.008 -1.192", "O 1.209 -0.143 -0.554", "O 0.414 -2.335 -1.837", "H 0.347 -2.209 -2.796", "H 3.125 0.412 0.696", "H 0.098 2.124 0.465", "H -0.313 2.721 -1.848", "H -1.229 1.574 -1.263", "H 0.734 0.621 -0.959", "H 0.925 -0.957 -1.062", "H -0.520 -2.389 -1.516", "H 1.196 2.503 1.513"], "saddle 1": ["O 2.547 -0.971 -1.811", "W 1.090 -0.810 -0.878", "O -0.063 -0.075 -2.220", "O 1.535 -2.209 0.414", "O 1.329 0.614 0.111", "W 0.090 2.102 2.051", "O -0.723 0.534 2.269", "O -0.490 2.889 0.574", "O -0.426 3.109 3.386", "O 2.001 2.088 2.287", "O 0.196 -2.715 -1.893", "O -0.957 -1.025 0.200", "O -1.887 1.724 -1.434", "H 0.925 -2.388 1.146", "H -0.790 0.546 -1.932", "H 2.448 1.574 1.589", "H 0.077 -3.483 -1.309", "H -0.658 -2.572 -2.335", "H -1.246 -1.917 0.448", "H -0.938 -0.474 1.043", "H -1.407 2.164 -0.686", "H -2.651 1.294 -1.020"], "the products' complex": ["O 0.371 -0.509 3.826", "W -0.269 -0.982 2.276", "O -0.875 -2.597 2.539", "O 1.395 -1.388 1.390", "O -1.939 0.020 2.404", "W 1.764 0.110 -2.117", "O 3.510 0.199 -2.045", "O 1.072 1.422 -1.144", "O 1.226 -1.424 -1.403", "O 1.252 0.251 -3.946", "O -1.031 -1.060 0.105", "O 0.389 1.151 1.487", "O -1.744 1.267 -1.058", "H 1.462 -1.470 0.414", "H -2.625 -0.134 1.737", "H 0.678 1.218 0.541", "H -2.098 1.931 -0.446", "H -1.393 -0.206 -0.258", "H 0.308 0.223 -4.180", "H -0.335 1.790 1.579", "H -0.323 -1.311 -0.536", "H -0.795 1.500 -1.165"]}, "notes_on_the_results": {"doubts": ["For saddle 1: the surface is so flat that the vibrations don't confirm it as a saddle."]}, "run_times": ["search by a learned potential (OrbMol-v2) plus a model of solvation, 6 runs (11 to 22 atoms): 97 to 1,248 s each on 16 vCPUs (AMD EPYC).", "convergence of saddles, with the descents to their ends, by B3LYP-D4 in C-PCM water, in PySCF, 2 runs (22 atoms): 582 to 1,139 s each on 8 vCPUs (AMD EPYC, Intel Xeon).", "relaxation of the lowest candidates by B3LYP-D4 in C-PCM water, in PySCF, 4 runs (11 to 22 atoms): 394 to 675 s each on 8 vCPUs (AMD EPYC, Intel Xeon).", "vibrations by B3LYP-D4 in C-PCM water, in PySCF, 4 runs (11 to 22 atoms): 156 to 936 s each on 16 vCPUs (AMD EPYC, Intel Xeon).", "def2-TZVPD single points in PySCF, in four functionals in SMD water, and in ωB97M-V also in C-PCM and a vacuum, 5 runs (22 atoms): 661 to 834 s each on 8 vCPUs (AMD EPYC, Intel Xeon).", "relaxation of the lowest candidates by B3LYP-D4 in C-PCM water, in PySCF, 3 runs (3 to 11 atoms): 17 to 108 s each on 4 vCPUs (AMD EPYC).", "vibrations by B3LYP-D4 in C-PCM water, in PySCF, 3 runs (3 to 11 atoms): 7 to 101 s each on 4 vCPUs (AMD EPYC).", "search by a learned potential (OrbMol-v2) plus a model of solvation, 2 runs (3 to 7 atoms): 10 to 144 s each on 4 vCPUs (AMD EPYC).", "def2-TZVPD single points in PySCF, in four functionals in SMD water, and in ωB97M-V also in C-PCM and a vacuum, 4 runs (3 to 11 atoms): 18 to 511 s each on 4 vCPUs (AMD EPYC)."]}